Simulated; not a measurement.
{"formula": "Ca2Cu3O5", "space_group": "Cmmm", "property": "lattice thermal conductivity", "of": {"temperature_K": 300}, "method": {"name": "the phonons' Boltzmann equation with three-phonon, four-phonon and isotope scattering but none by spins, and wave-like tunnelling between branches, on forces from r²SCAN", "program": "The DFT code, phono3py 4.13 and FourPhonon 1.3, with our own scripts for the force constants", "known_error": "In our test of r²SCAN near 300 K on 44 crystals that are bonded in three dimensions, it lay typically 13% above single crystals' measured values and 50% above polycrystals', and one in ten was off by a factor of 2. None of those was a metal or a magnet, or held hydrogen."}, "notes": ["The crystal is taken as perfectly ordered, and any mixing of its elements on one kind of site, as in a solid solution, would usually lower the conductivity, and greatly if their masses differ widely.", "The conductivity is a mean over directions, for the perfect lattice as it is at 0 K, whether or not that survives to this temperature.", "The force constants were fitted to the forces in 64 randomly displaced supercells, with Born charges found by perturbation theory with PBEsol+U, on the crystal as relaxed in that, with a U of 7 eV on Cu.", "The strongest bonds set the cubic forces' share, which says little of a loosely held atom.", "The carriers' medians are weighted by the heat that each mode carries, and that of the free path needn't be the product of the other two. These medians follow whichever modes still carry the heat, so more scattering can raise them.", "Branches are counted from the lowest at each wavevector.", "The phonons' mesh has 990 wavevectors, and a listed mode's share of the heat is that of all its equivalent wavevectors together. The modes nearest Γ also stand for the longer waves that the mesh misses, so their shares, and those of the lowest frequencies, depend on the mesh.", "Tunnelling between branches is in the conductivity, and is left out of the shares of the heat and of the medians.", "The grains' walls are taken to scatter every phonon. The values by axis within one grain have the bulk crystal's tunnelling.", "An element's sites are numbered in the order in which the structure lists them.", "The heat capacity and the diffusivity too are the vibrations' alone.", "Wavevectors q are in the reciprocal axes of the conventional cell. After ≡ comes the shortest equivalent one.", "The remaining notes are on the crystal's structure and ground state.", "r²SCAN can choose the wrong magnetic order, or give one to a crystal that really has none."], "caution": "The crystal's structure or ground state is in some doubt; see the notes after the results.", "values": {"conductivity_W_per_m_K": 6.6, "conductivity_by_axis_W_per_m_K": {"a": 8.5, "b": 6.3, "c": 5.0}, "isotopically_pure_conductivity_W_per_m_K": 6.6, "conductivity_in_100_nm_grains_W_per_m_K": 5.4, "conductivity_by_axis_within_one_100_nm_grain_W_per_m_K": {"a": 7.1, "b": 4.5, "c": 4.6}, "frequency_below_which_heat_is_carried_in_100_nm_grains_cm-1": {"50%": 130, "90%": 267}, "percent_of_heat_by_the_lowest_three_branches_in_100_nm_grains": 38, "lattice_thermal_diffusivity_mm2_per_s": 2.3, "isochoric_heat_capacity_MJ_per_m3_K": 2.92, "heat_carriers": {"median_free_path_nm": 9.3, "median_speed_km_per_s": 3.7, "median_lifetime_ps": 2.8, "percent_of_heat_capacity_that_carries_half_the_heat": 2.4}, "frequency_below_which_heat_is_carried_cm-1": {"50%": 114, "90%": 251}, "percent_of_heat_by_frequency_cm-1": {"0 to 50": 19, "50 to 100": 26, "100 to 150": 22, "150 to 200": 13, "200 to 250": 10, "250 to 300": 6, "over 300": 5}, "percent_of_heat_by_branch": {"1": 11, "2": 18, "3": 16, "4": 11, "5": 7, "6": 6, "7 to 30": 30}, "modes_that_carry_the_most_heat": [{"branch": 2, "at": "q = (0, 1/3, 0)", "equivalent_wavevectors": 2, "frequency_cm-1": 29, "speed_km_per_s": 5.0, "lifetime_ps": 110, "percent_of_heat": 5.0}, {"branch": 2, "at": "q = (1/11, 0, 0)", "equivalent_wavevectors": 2, "frequency_cm-1": 39, "speed_km_per_s": 5.0, "lifetime_ps": 41, "percent_of_heat": 2.8}, {"branch": 4, "at": "q = (1/11, 1/3, 1/15)", "equivalent_wavevectors": 8, "frequency_cm-1": 86, "speed_km_per_s": 8.0, "lifetime_ps": 5.8, "percent_of_heat": 2.6}, {"branch": 2, "at": "q = (1/11, 0, 1/15)", "equivalent_wavevectors": 4, "frequency_cm-1": 41, "speed_km_per_s": 4.7, "lifetime_ps": 20, "percent_of_heat": 1.8}, {"branch": 3, "at": "q = (0, 2/3, 0)", "equivalent_wavevectors": 2, "frequency_cm-1": 58, "speed_km_per_s": 4.9, "lifetime_ps": 49, "percent_of_heat": 1.8}, {"branch": 4, "at": "q = (1/11, 1/3, 0)", "equivalent_wavevectors": 4, "frequency_cm-1": 85, "speed_km_per_s": 8.4, "lifetime_ps": 5.9, "percent_of_heat": 1.7}, {"branch": 3, "at": "q = (0, 1/3, 0)", "equivalent_wavevectors": 2, "frequency_cm-1": 48, "speed_km_per_s": 8.2, "lifetime_ps": 12, "percent_of_heat": 1.4}, {"branch": 3, "at": "q = (0, 1/3, 1/15)", "equivalent_wavevectors": 4, "frequency_cm-1": 50, "speed_km_per_s": 6.6, "lifetime_ps": 7.3, "percent_of_heat": 1.2}], "heat_capacity_weighted_anharmonic_linewidth_percent_of_frequency": 3.4, "cubic_forces_at_classical_thermal_displacements_percent_of_harmonic": 18, "four_phonon_percent_of_heat_carrying_phonons_scattering": 15, "tunnelling_percent_of_conductivity": 11}, "structure": {"cell": {"a": 3.857, "b": 19.076, "c": 3.192}, "sites": [["Ca", "4i", 0, 0.1005, 0], ["Cu", "2c", 0.5, 0, 0.5], ["Cu", "4j", 0, 0.3004, 0.5], ["O", "2d", 0, 0, 0.5], ["O", "4j", 0, 0.2, 0.5], ["O", "4j", 0, 0.3999, 0.5]], "relaxed_in": "r²SCAN", "starting_structure": "a calculated one, made by putting other elements into a structure from the Materials Project or the Crystallography Open Database and relaxing it with the learned potential PET-OMat"}, "ground_state": {"method": "r²SCAN", "program": "dft", "energy_above_hull_meV_per_atom": 28, "magnetic_order": "antiferromagnetic"}, "notes_on_the_results": {"notes": ["The forces are those of the antiferromagnetic state that was calculated, at 0 K. Its spins then have less symmetry than the crystal, so the fit averages the force constants over their domains, and misses the harmonic forces by 1.7%. Heat that the spins carry is left out, and so is their scattering of phonons. That scattering would lower the lattice's part, above all where the spins are disordered. In our test at 300 K, MnF₂, MnO and MnTe, and NiO and Fe₂O₃ with a U, came out at 0.7 to 1.4 times their measured conductivities, but Cr₂O₃ at 3.4 times.", "The conductivity would be 19% higher without four-phonon scattering, and 3% lower in the relaxation-time approximation.", "Our own correction for the longest sound waves, which phono3py's mesh samples poorly, gives 8% of the conductivity.", "Tunnelling isn't calculated again for the mean values without four-phonon scattering, with one isotope of each element and in grains, but is held at 0.72 W/(m K).", "By the fitted force constants, the lowest optical mode at Γ is 49 cm⁻¹, moving the atoms mostly along c, with 42% of its kinetic energy on O (40% on O3), 36% on Cu (36% on Cu2) and 22% on Ca; and the lowest mode of the waves that double the cell, at the zone-boundary point q = (1, 0, 0) ≡ (0, 1, 0), is 20 cm⁻¹, moving the atoms mostly along c, with 47% of its kinetic energy on Cu (25% on Cu1 and 21% on Cu2), 27% on O (21% on O3) and 26% on Ca. Under 40 cm⁻¹ the fit can be off by tens of cm⁻¹, and can hide a weak instability.", "A separate calculation of its harmonic spectrum, by frozen waves, found no imaginary mode at its own wavevectors.", "The remaining notes are on the crystal's structure and ground state.", "Learned potentials relaxed some other structures of this formula and put them higher, and DFT didn't calculate them, so one may still be lower.", "Without a U, the gap in r²SCAN of a compound with moments on an open d shell can be several times too narrow."]}, "run_times": {"this_property": ["Drawing of randomly displaced supercells: 2 s on 4 vCPUs (Intel Xeon).", "r²SCAN single point, 68 runs (spin-polarised): from 29 s (60 atoms, 12 k-points) to 1.8 min (100 atoms, 12 k-points) on 16 vCPUs (AMD EPYC), summing to 62 min.", "PBEsol+U single point, 4 runs (20 atoms, spin-polarised): from 9 s (24 k-points, light settings) to 15 s (36 k-points) on 4 vCPUs (AMD EPYC), summing to 47 s.", "PBEsol+U single point (20 atoms, 192 k-points, spin-polarised): 11 s on 16 vCPUs (AMD EPYC).", "PBEsol+U search for the lowest filling of the orbitals, 2 runs (20 atoms, 16 k-points, spin-polarised, light settings): 7 to 11 s each on 4 vCPUs (AMD EPYC).", "PBEsol+U relaxation (20 atoms, 36 k-points, spin-polarised, 6 steps): 9 s on 16 vCPUs (AMD EPYC).", "PBEsol+U single point with band energies, 3 runs (20 atoms, 192 k-points, spin-polarised): from 16 s (bands at 30 k-points) to 31 s (bands at 164 k-points) on 16 vCPUs (AMD EPYC), summing to 67 s.", "PBEsol+U DFPT permittivity and Born charges with their ground state (20 atoms, 120 k-points, 640-point k-mesh for the field's response in a reduced basis, spin-polarised): 22 min on 32 vCPUs (Intel Xeon).", "phono3py and FourPhonon, phonon Boltzmann transport with three-phonon scattering and randomly sampled four-phonon processes, after a fit of force constants to given forces (10 atoms, 990 three-phonon q-points): 5.3 min on 16 vCPUs (AMD EPYC).", "Together these used 30 vCPU-hours."]}}